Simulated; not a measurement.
{"material": "amorphous Sn₄₂In₃₃Zn₂₅ oxide", "family": "amorphous oxide semiconductors", "design": {"base": "Sn", "second": "Zn", "second_percent": 25, "third": "In", "third_percent": 33, "fourth": null, "fourth_percent": 0}, "nominal_atomic_percent": {"In": 12.77, "O": 61.32, "Sn": 16.25, "Zn": 9.67}, "method": "One cell of this glass, which learned potentials quenched from the melt and DFT then relaxed. One cell's values scatter about the glass's. Springs kept the hot anions from pairing. So fast a quench leaves more disorder than a real glass has, and the composition may really crystallise or unmix. VASP then calculated the cells in r²SCAN+rVV10 at one k-point, without spin. A cell counts as relaxed if no force is over 0.15 eV/Å. A learned potential proposes how the ions follow a strain or a field, and directions in which it slides are pinned. That can leave one cell's modulus a fifth too high. The moduli are Voigt's averages, an upper bound. Neighbours are counted within 1.32 times the cation's usual distance to its three nearest anions, and their means are over the cations. The mean bond length averages each kind of bond's median. The formation energy is from the elements' crystals and molecules, whose runs had their own cutoff and k-meshes, with no correction. The electrons' responses are plain r²SCAN's. ε∞ is from our DFT code, by perturbation theory on a 3×3×3 mesh, with the cells as VASP had relaxed them. The ions' part of κ is VASP's, with Born charges from a finite field at one k-point. The spectrum is VASP's, of independent electrons on a 3×3×3 mesh, with the empty bands raised by HSE06's shift. Tauc's line is fitted where α is 30,000 to 200,000 per cm, and no gap is given where it ends well below the cells' lowest transitions. The index is at 633 nm, from our DFT code's ε∞, with that spectrum's dispersion.", "check_against_measurements": {"summary": "Against measurements on dense films and bulk glasses of oxides and oxynitrides, this method's mean error, and its root-mean-square error in a change, were: density 1% low and 5% (45 cases); Young's modulus 18% low and 21% (29 cases); index 1% high and 3% (34 cases); dielectric constant κ 3% low and 37% (76 cases); Tauc gap 13% low and 23% (31 cases, and 1 with no value). Over amorphous materials of all sorts, they were 1% high and 2% for 50 bond lengths, and 1% high and 13% for 53 coordination numbers. No formation energy or thermal conductivity was compared. Those cases had ε∞ from VASP's finite field at one k-point, so the index and κ with our DFT code's ε∞ haven't been compared with measurements.", "properties": {"density": {"bar": "met", "least_change_taken_as_resolved": "12%"}, "Young's modulus": {"bar": "missed, with an error in a change of 21% (23% among films), against a bar of 11% and 64% for predicting no change", "least_change_taken_as_resolved": "26%"}, "refractive index": {"bar": "missed, with an error in a change of 4.1% among films, against a bar of 3.5% and 19% for predicting no change", "least_change_taken_as_resolved": "7%"}, "dielectric constant κ": {"bar": "missed, with an error in a change of 37% (45% among films), against a bar of 15% and 90% for predicting no change", "least_change_taken_as_resolved": "57%"}, "mean bond length": {"bar": "missed, with an error in a change of 2.7% among films, against a bar of 2% and 22% for predicting no change", "least_change_taken_as_resolved": "4%"}, "mean coordination number": {"bar": "missed, with an error in a change of 13% (15% among films), against a bar of 10% and 69% for predicting no change", "least_change_taken_as_resolved": "17%"}}}, "atoms_in_the_cell": {"In": 14, "O": 62, "Sn": 16, "Zn": 9}, "density_g_per_cm3": 6.574, "youngs_modulus_gpa": 121.386, "mean_coordination": 5.513, "mean_bond_length_angstrom": 2.091, "formation_energy_ev_per_atom": -1.756, "static_dielectric_constant": 14.335, "refractive_index": 2.143, "bulk_modulus_gpa": 110.036, "shear_modulus_gpa": 46.114, "electronic_dielectric_constant": 4.338, "hse06_gap_between_levels_at_gamma_ev": 2.133, "failures": [], "structure_from_the_learned_potential": {"cubic_cell_side_angstrom": 10.889, "positions_angstrom": {"In": [[9.007, 1.037, 9.644], [1.13, 9.87, 1.758], [8.207, 9.453, 7.205], [7.71, 4.071, 0.787], [5.623, 2.547, 3.707], [8.233, 9.303, 0.994], [10.656, 8.785, 9.595], [7.315, 6.698, 3.567], [2.366, 8.72, 7.475], [9.994, 4.053, 8.672], [5.135, 8.928, 9.868], [5.871, 1.002, 0.287], [2.544, 0.931, 9.694], [3.102, 2.597, 6.583]], "O": [[7.932, 10.223, 3.028], [9.88, 0.206, 5.789], [7.259, 3.172, 6.644], [2.628, 8.304, 2.319], [4.782, 2.307, 7.866], [8.784, 5.797, 5.076], [1.646, 1.023, 5.808], [4.301, 1.651, 5.12], [10.737, 5.127, 7.143], [1.567, 2.786, 1.703], [9.978, 2.926, 4.971], [5.902, 4.528, 4.473], [8.452, 8.421, 9.978], [8.823, 7.796, 2.349], [10.361, 9.711, 0.543], [6.884, 1.481, 9.183], [8.375, 5.219, 2.462], [4.579, 0.027, 9.528], [6.1, 9.685, 0.637], [2.527, 10.874, 0.652], [3.87, 7.235, 6.714], [7.556, 1.848, 4.173], [9.013, 3.042, 10.296], [6.77, 2.483, 1.734], [8.701, 5.778, 10.851], [3.155, 5.005, 9.467], [3.926, 10.38, 6.895], [10.305, 0.572, 3.046], [5.808, 7.551, 2.377], [2.19, 0.403, 3.291], [3.927, 2.174, 0.061], [6.023, 4.138, 10.316], [0.419, 7.175, 0.102], [6.162, 9.266, 7.878], [6.14, 6.981, 5.345], [1.632, 3.529, 4.418], [0.727, 6.565, 5.16], [3.201, 6.106, 3.892], [3.093, 4.663, 6.437], [0.413, 4.428, 10.297], [0.23, 8.784, 3.332], [5.005, 0.648, 2.322], [8.428, 7.349, 7.564], [9.674, 10.379, 8.401], [9.756, 2.091, 7.723], [8.126, 0.528, 0.588], [9.055, 8.536, 5.458], [1.438, 10.277, 8.572], [3.925, 3.248, 2.648], [3.354, 7.953, 9.236], [4.781, 9.54, 4.427], [5.555, 5.125, 7.398], [1.77, 2.119, 8.152], [0.365, 7.904, 7.747], [9.543, 2.964, 1.998], [3.086, 5.454, 1.2], [8.001, 4.858, 8.407], [0.319, 5.351, 2.566], [7.256, 0.372, 6.597], [5.826, 6.93, 9.638], [2.093, 9.134, 5.414], [0.234, 1.299, 10.251]], "Sn": [[2.245, 4.451, 2.775], [5.557, 0.425, 7.748], [6.393, 3.455, 8.45], [7.775, 6.659, 9.315], [3.288, 10.776, 4.954], [8.433, 1.324, 2.45], [8.57, 1.859, 5.934], [3.203, 1.473, 1.88], [0.385, 0.714, 7.399], [1.819, 7.733, 4.034], [10.862, 2.855, 0.512], [9.636, 9.851, 4.11], [10.027, 6.88, 6.379], [9.948, 6.434, 1.419], [4.55, 5.652, 5.431], [4.255, 6.248, 8.478]], "Zn": [[1.755, 5.853, 10.537], [9.648, 4.378, 3.767], [4.067, 6.947, 2.074], [1.198, 4.754, 5.838], [0.595, 1.799, 4.214], [7.33, 5.053, 6.097], [5.302, 8.63, 6.066], [4.137, 4.103, 0.054], [5.541, 9.563, 2.652]]}}, "structure_relaxed_by_dft": {"cubic_cell_side_angstrom": 10.872, "positions_angstrom": {"In": [[8.995, 1.027, 9.629], [1.138, 9.825, 1.724], [8.189, 9.43, 7.193], [7.699, 4.074, 0.778], [5.617, 2.547, 3.703], [8.208, 9.286, 0.983], [10.635, 8.766, 9.574], [7.318, 6.687, 3.574], [2.361, 8.709, 7.46], [9.983, 4.042, 8.665], [5.103, 8.908, 9.86], [5.858, 1.005, 0.283], [2.538, 0.943, 9.669], [3.086, 2.6, 6.554]], "O": [[7.893, 10.206, 3.025], [9.856, 0.189, 5.768], [7.238, 3.161, 6.627], [2.629, 8.287, 2.304], [4.76, 2.306, 7.851], [8.783, 5.78, 5.064], [1.638, 1.01, 5.788], [4.304, 1.644, 5.115], [10.724, 5.131, 7.151], [1.564, 2.781, 1.716], [9.97, 2.913, 4.967], [5.892, 4.526, 4.455], [8.425, 8.413, 9.951], [8.814, 7.797, 2.354], [10.33, 9.698, 0.535], [6.871, 1.479, 9.165], [8.364, 5.215, 2.453], [4.565, 0.027, 9.513], [6.086, 9.67, 0.631], [2.526, 10.852, 0.638], [3.86, 7.234, 6.7], [7.543, 1.841, 4.17], [8.998, 3.033, 10.284], [6.757, 2.487, 1.729], [8.705, 5.779, 10.819], [3.137, 4.993, 9.454], [3.907, 10.371, 6.888], [10.278, 0.569, 3.026], [5.823, 7.536, 2.375], [2.182, 0.398, 3.281], [3.917, 2.175, 0.06], [6.012, 4.129, 10.303], [0.428, 7.186, 0.114], [6.145, 9.245, 7.871], [6.15, 6.973, 5.342], [1.651, 3.512, 4.434], [0.727, 6.55, 5.15], [3.208, 6.102, 3.888], [3.098, 4.668, 6.439], [0.407, 4.437, 10.308], [0.233, 8.766, 3.319], [5.002, 0.652, 2.325], [8.418, 7.331, 7.551], [9.66, 10.356, 8.384], [9.735, 2.083, 7.71], [8.108, 0.529, 0.585], [9.025, 8.512, 5.434], [1.438, 10.264, 8.552], [3.918, 3.238, 2.653], [3.321, 7.933, 9.236], [4.77, 9.515, 4.42], [5.547, 5.118, 7.39], [1.75, 2.128, 8.128], [0.354, 7.903, 7.722], [9.532, 2.964, 2.007], [3.094, 5.448, 1.208], [7.986, 4.842, 8.393], [0.332, 5.343, 2.574], [7.238, 0.365, 6.585], [5.802, 6.917, 9.616], [2.085, 9.12, 5.399], [0.246, 1.29, 10.245]], "Sn": [[2.253, 4.443, 2.785], [5.538, 0.423, 7.734], [6.373, 3.446, 8.432], [7.75, 6.647, 9.295], [3.283, 10.758, 4.942], [8.412, 1.327, 2.444], [8.555, 1.853, 5.925], [3.198, 1.463, 1.875], [0.38, 0.707, 7.375], [1.818, 7.719, 4.023], [10.85, 2.848, 0.52], [9.612, 9.823, 4.085], [10.009, 6.87, 6.36], [9.941, 6.43, 1.423], [4.555, 5.651, 5.427], [4.228, 6.235, 8.459]], "Zn": [[1.761, 5.857, 10.539], [9.642, 4.362, 3.756], [4.078, 6.942, 2.077], [1.196, 4.75, 5.846], [0.599, 1.789, 4.191], [7.335, 5.055, 6.111], [5.31, 8.62, 6.056], [4.13, 4.104, 0.065], [5.561, 9.554, 2.655]]}}, "run_times": ["r²SCAN response to a field in our DFT code, 4 runs (96 to 101 atoms): 26 to 31 s each on one H100."]}